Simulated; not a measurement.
{"formula": "CuSbS3", "space_group": "R-3", "property": "spin–orbit splittings at the band edges", "method": {"name": "r²SCAN with spin–orbit coupling", "program": "dft", "known_error": "In our tests on 11 semiconductors with no atom heavier than tellurium, r²SCAN's split-off energies were typically 5% under the measured ones (in Carrier and Wei, arXiv:cond-mat/0403409), while its gaps are usually too narrow, and its spin splittings have had only one test against measurement (Sakano et al., arXiv:1205.3005)."}, "notes": ["The bands, and so the gap, were made self-consistent with spin–orbit coupling, with no atom moved.", "The crystal has an inversion, which with time reversal keeps every level twofold, so no band's spins are split.", "Coordinates of k are in the reciprocal axes of the conventional cell.", "The remaining notes are on the crystal's structure and ground state.", "r²SCAN+rVV10 puts Cu's and Ag's filled d levels too high, so such a compound's gap is typically 0.6 to 1.1 eV too narrow, and can close."], "values": {"r²SCAN_gap_without_the_coupling_eV": 0.3, "r²SCAN_gap_with_the_coupling_eV": 0.28, "valence_top_at": "zone-boundary point k = (0, 0, 1.5)", "conduction_bottom_at": "Γ", "valence_spin_splitting_meV": 0, "valence_spin_splitting_coefficient_α_eV_Å": 0, "conduction_spin_splitting_meV": 0, "conduction_spin_splitting_coefficient_α_eV_Å": 0}, "structure": {"cell": {"a": 6.282, "c": 18.16}, "sites": [["Cu", "6c", 0, 0, 0.0752], ["Sb", "6c", 0, 0, 0.3345], ["S", "18f", 0.0033, 0.3522, 0.9168]], "relaxed_in": "r²SCAN+rVV10", "starting_structure": "a calculated one from the Alexandria database"}, "ground_state": {"method": "r²SCAN+rVV10", "program": "dft", "energy_above_hull_meV_per_atom": 38, "magnetic_order": "none"}, "notes_on_the_results": {"notes": ["Without the coupling, neither edge is a threefold level that lies clear of the other bands, so no split-off energy is given."]}, "run_times": {"this_property": ["r²SCAN single point, 2 runs (10 atoms): 8 s (4×4×4 k-mesh) and 12 s (200 k-points) on 4 vCPUs (AMD EPYC).", "r²SCAN single point with band energies (10 atoms, 100 k-points, bands at 112 k-points): 9 s on 16 vCPUs (AMD EPYC).", "r²SCAN single point with band energies (10 atoms, 100 k-points, bands at 13 k-points): 15 s on 4 vCPUs (AMD EPYC).", "r²SCAN+SOC single point with band energies (10 atoms, 81 k-points, with a search for the band edges over many further k-points): 9 s on 16 vCPUs (AMD EPYC).", "Together these used 7.1 vCPU-minutes."]}}